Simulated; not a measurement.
{"formula": "Sr3ZnPtO6", "space_group": "R-3c", "property": "point defect", "of": {"defect": "O vacancy"}, "method": {"name": "HSE06 supercell at one k-point, with the atoms held where r²SCAN left them after a search in PBEsol, and corrected for its size", "program": "VASP 6.6.1, with our DFT code for the band gap and the permittivities, and pydefect 0.10.1 for the correction", "known_error": "Seven anion vacancies' levels were 0.5 eV from measured ones on average."}, "notes": ["Charges from +2 to 0 were calculated, in a supercell of 66 atoms whose images lie 9.6 Å apart. There, at one mean-value k-point, away from Γ, VASP relaxed six defect structures with PBEsol, and then, with r²SCAN, the best at each charge that the defect held. A relaxation stops, often at its first step in the second functional, once it is predicted to gain under 4 meV more in the first or 8 meV in the second, and that gain is counted. One that runs out of steps may have up to 50 meV left. The size correction (after Kumagai and Oba) uses a static permittivity of 12.9 to 13.5 by axis.", "The remaining notes are on the crystal's structure and ground state.", "In our tests on compounds of Rh, Ir, Pd, Pt or Au with oxygen or a halogen, the gap in r²SCAN was typically 30 to 50% narrower than HSE06's, which may itself be too wide."], "caution": "Some of these results are doubtful; see the notes after them.", "values": {"host_band_gap_eV": 4.39, "stable_charges": [2, 1, 0], "further_charges_may_be_stable": true, "transition_levels": [{"charges": "+2/+1", "above_valence_band_eV": 0.33, "below_conduction_band_eV": 4.06}, {"charges": "+1/0", "above_valence_band_eV": 1.3, "below_conduction_band_eV": 3.09}]}, "structure": {"cell": {"a": 9.602, "c": 11.245}, "sites": [["Sr", "18e", 0.3644, 0, 0.25], ["Zn", "6a", 0, 0, 0.25], ["Pt", "6b", 0, 0, 0], ["O", "36f", 0.0202, 0.1727, 0.3861]], "relaxed_in": "r²SCAN", "starting_structure": "a measured one from the Crystallography Open Database"}, "ground_state": {"method": "r²SCAN", "program": "our DFT code", "energy_above_hull_meV_per_atom": 0, "magnetic_order": "none"}, "notes_on_the_results": {"notes": ["VASP then ran HSE06 on three of the defect's structures and on the perfect cell, with the atoms held. Those are the states that were stable in r²SCAN or might become so, and the hybrid hasn't tested any other charge. The valence-band top is the perfect cell's highest level, moved by r²SCAN's step from its k-point to the true top, and the gap of 4.4 eV is HSE06's by our DFT code. These values leave out spin–orbit coupling, which narrows the ground state's gap by 0.07 eV.", "As the Fermi level rises through the gap, the defect's charge goes from +2 to +1, then 0. (+2/+1) lies 0.33 eV above the valence-band top and 4.06 eV below the conduction-band bottom. (+1/0) lies 1.30 eV above the valence-band top and 3.09 eV below the conduction-band bottom. No negative state was found to be stable in the gap.", "Counting from the valence-band top, the study from r²SCAN's energies, in the same gap, has (+2/+1) at 0.38 eV; (+1/0) at 1.34 eV.", "At a charge of +2, its nearest Pt (at first 2.03 Å away) moves by under 0.05 Å on average, and its nearest Zn (at first 2.19 Å away) moves about 0.25 Å outwards. At a charge of +1, with one unpaired electron and 86% of the atoms' spin on one Pt and one O, its nearest Pt (at first 2.03 Å away) moves about 0.15 Å inwards, and its nearest Zn (at first 2.19 Å away) moves about 0.2 Å outwards. At a charge of 0, its nearest Pt (at first 2.03 Å away) moves about 0.3 Å inwards, and its nearest Zn (at first 2.19 Å away) moves about 0.15 Å outwards.", "No run was made at a negative charge, since the search stops where PBEsol shows no level of the defect's own for more electrons, so such a state isn't ruled out.", "In the study in r²SCAN, the last hole at a charge of +2 is bound hardly more deeply, if at all, than one that traps itself in the perfect crystal, which gains 0.35 eV with its self-interaction avoided. So it may belong or pass to the host, and that charge may not be stable. In such a compound of Pt, HSE06's gap may be too wide as well as too narrow, and the levels' depths err with it."]}, "run_times": {"this_property": ["Our DFT code, r²SCAN single point (22 atoms, 32 k-points): 11 s on 4 vCPUs (Intel Xeon).", "Our DFT code, HSE06 single point with band energies (22 atoms, 3×3×3 k-mesh, bands at 2 k-points): 35 s on 16 vCPUs (AMD EPYC).", "Our DFT code, r²SCAN single point with band energies (22 atoms, 80 k-points, bands at 4 k-points): 19 s on 4 vCPUs (Intel Xeon).", "Our DFT code, r²SCAN DFPT Γ-point phonons, permittivity and Born charges with their ground state (22 atoms, 32 k-points, further k-points of its own for the field's response): 57 s on 16 vCPUs (Intel Xeon).", "pydefect, finite-size charge corrections, 8 runs: 2 to 3 s each on 4 vCPUs, summing to 17 s.", "Its runs, timed or not, include those on the perfect crystal, and the semilocal search for the defect's structures."]}}